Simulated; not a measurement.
{"step": "SiH3Cl* → SiH2Cl* + H*", "face": "tetragonal WSi₂(112)", "about": "Part of a network of reactions for the thermal atomic layer deposition of WSi2 on itself. The slab was cut from the crystal at rev-vdW-DF2's lattice (a = 3.226, c = 7.858 Å), and is 8.4 Å thick, with its lowest 57% of atoms held and Si outermost. In rev-vdW-DF2 it had the lowest surface energy of 19 endings of 9 low-index faces that aren't polar, each in its smallest cell, at chemical potentials midway between those of the film's equilibria with its two neighbouring solids. In rev-vdW-DF2's tests of this slab with Cl, CO and an adatom, a finer k-mesh than the energies' moved an energy of adsorption by up to 0.005 eV (0.3%), a wider cell (where the site was the same) by 0.04 eV (2.4%), and more held layers by 0.09 eV (5.5%), where the percentages are of those energies' mean size. Its outer atoms shift off their symmetric places, in patterns that lie within 0.02 eV a cell of one another. The film is taken to be this form of the crystal, though it may grow in another, or be amorphous.", "method": "Plane-wave PAW DFT in our DFT code. rev-vdW-DF2 made the structures and vibrations, from starts that learned potentials proposed, and r²SCAN+rVV10, optB88-vdW and RPBE are single points on those structures. optB88-vdW is close kin to rev-vdW-DF2, so their agreement shows little, and RPBE has no dispersion, so it binds large fragments too weakly. A star marks what is adsorbed. Each fragment is alone in its cell on a clean face, where a film that grows is crowded and rough. Energies are electronic, with no zero-point energy unless they say so. The slab is W24Si60, with its lowest 48 atoms held, in a cell of 1.24 nm² by 25 Å, with a dipole correction. Its k-mesh is 2×2 shifted for structures and 3×3 for energies, which are extrapolated from a Gaussian smearing of 0.2 eV. Each energy had a search for lower electronic states. rev-vdW-DF2's also tested for a magnet, and the other methods have spin only where it found one. Wavenumbers are with the slab held still, so by the reduced mass the stretch of a bond to one of its atoms is too low, by up to about half where that atom is much the lighter. Reactants and products are each at their lowest found, and apart, from runs that aren't among those timed here. For a metal complex that any cycle doses, a whole silane, H2, O2, O3 and N2O, that is only among the forms in which it lands from the gas. Free molecules and solids were relaxed in rev-vdW-DF2 too, in cells and meshes of their own, and each method has one cutoff for them and the slab. Atoms count as bonded within 1.22 times the sum of their covalent radii plus 0.1 Å, and hollows of different stacking aren't told apart.", "search": "The learned potential PET-MAD began 18 scans and 40 guesses with the bonds half made, and refined the lowest, which it also tried at 24 other places. Another learned potential climbed from 32 copies of the lowest tops. DFT tried 3 of the lowest paths, and a lower one may exist. Moves between sites and conformers are taken to be faster than the step. One calculator jumped between all these structures, which is the likely cause of any warning on its trajectory's energy.", "known_errors": ["Against 15 barriers of small molecules on Ru, Rh, Ir and NiAl, derived from measurements (three are those of functionals that match molecular beams, one of them RPBE), the mean absolute error was 0.41 eV (46% of the mean size) in rev-vdW-DF2, 0.50 (55%) in r²SCAN+rVV10, 0.35 (39%) in optB88-vdW and 0.16 (18%) in RPBE. On average rev-vdW-DF2 put the 7 from the gas 0.56 eV (77%) too low, the 5 splittings on the surface 0.29 eV (31%) too low and the 3 recombinations 0.28 eV (22%) too high. In rev-vdW-DF2, 29 differences between them of over 0.2 eV (0.87 on average) were 58% off, and 86% had the right sign. So rev-vdW-DF2 missed our pass mark (0.2 eV and 25%, with differences under 50% off and 85% right in sign). RPBE met it. Trends between faces are barely tested. No measured case had a halogen, a precursor or a large ligand, or was on Mo or a silicide.", "A random 162 steps were searched again on PET-MAD alone, about three times as hard and from another seed. In rev-vdW-DF2 its top was over 0.1 eV lower (about 14% of a typical barrier) in 24, and that much higher in 11. Only 10 of the lower ones were converged saddles that lead to the products, and those were at most 0.5 eV lower.", "As a test of the program alone, VASP made r²SCAN+rVV10 single points on the same structures for 1099 steps of smaller fragments without spin. Its barriers differed from our DFT code's by a mean 0.004 eV (0.6% of their mean size), and by at most 0.03."], "outcome": "The top is a saddle that was converged on DFT's forces, with a negative curvature along its mode. DFT relaxations from its two sides gave the structures before and after it. Those could stop at 0.05 eV/Å, so either may be a shelf and no true minimum. The saddle's mode hardly changes the reacting Si–H distance, so it's mainly another motion, such as a turn, a slide or an approach to the slab.", "top_above_the_reactants_eV": {"rev-vdW-DF2": 0.29, "r²SCAN+rVV10": 0.32, "optB88-vdW": 0.38, "RPBE": 0.31, "range": "0.09 eV, 28% of their mean size (0.09 eV without RPBE)"}, "top_above_the_free_molecule_eV": {"rev-vdW-DF2": -0.04, "r²SCAN+rVV10": -0.02, "optB88-vdW": -0.01, "RPBE": 0.46, "range": "0.50 eV, 377% of their mean size (0.03 eV without RPBE)", "signs": "differ, but only by RPBE's"}, "reaction_energy_eV": {"rev-vdW-DF2": -1.18, "r²SCAN+rVV10": -1.35, "optB88-vdW": -1.16, "RPBE": -1.19, "range": "0.19 eV, 16% of their mean size (0.19 eV without RPBE)", "signs": "agree"}, "rates": {"about": "By transition-state theory, at kT/h over the highest in free energy of the top and the two sides, with no tunnelling, diffusion or count of equivalent paths. Where two fragments meet, a constant is per site, and is to be multiplied by both coverages. The adsorbate's atoms vibrate harmonically on a rigid slab, with imaginary modes and those under 50 cm⁻¹ raised to that, which understates the entropy of what is loosely bound.", "°C": [200, 300, 400], "forward": {"rev-vdW-DF2_zero_point_change_to_the_top_eV": -0.08, "rev-vdW-DF2_prefactor_over_the_top_at_300_°C_per_s": "1.7e+11", "log10_rate_constant_per_s": {"rev-vdW-DF2": [9.0, 9.4, 9.6], "r²SCAN+rVV10": [8.6, 9.1, 9.4], "optB88-vdW": [8.1, 8.6, 9.0], "RPBE": [8.8, 9.2, 9.5], "range": [0.9, 0.8, 0.6], "range_without_RPBE": [0.9, 0.8, 0.6]}}, "backward": {"rev-vdW-DF2_zero_point_change_to_the_top_eV": -0.06, "rev-vdW-DF2_prefactor_over_the_top_at_300_°C_per_s": "1.9e+12", "log10_rate_constant_per_s": {"rev-vdW-DF2": [-2.7, -0.1, 1.8], "r²SCAN+rVV10": [-4.9, -1.9, 0.2], "optB88-vdW": [-3.5, -0.7, 1.2], "RPBE": [-3.0, -0.3, 1.5], "range": [2.2, 1.8, 1.6], "range_without_RPBE": [2.2, 1.8, 1.6]}}, "from_the_gas": {"about": "Of an ideal gas that is trapped at every collision, and then either leaves or takes this step, on 15 sites a nm².", "collisions_per_site_and_s_at_10_Pa": [9900.0, 9000.0, 8300.0], "log10_chance_per_collision": {"rev-vdW-DF2": [-2.9, -2.9, -2.9], "r²SCAN+rVV10": [-3.1, -3.1, -3.1], "optB88-vdW": [-3.2, -3.2, -3.2], "RPBE": [-8.2, -7.3, -6.7], "range": [5.3, 4.4, 3.8], "range_without_RPBE": [0.3, 0.3, 0.3]}}}, "in_rev-vdW-DF2": {"apart": {"SiH3Cl*": "no bond to the slab", "H*": "H to 1 Si", "SiH2Cl*": "Si to 1 Si"}, "along_the_path": {"before": {"eV_against_the_top_on_the_structures_mesh": -0.28, "parting_Si1–H2_Å": 1.49, "bonded": "no bond to the slab"}, "top": {"eV_against_the_top_on_the_structures_mesh": 0.0, "parting_Si1–H2_Å": 1.56, "bonded": "Si to 1 Si"}, "after": {"eV_against_the_top_on_the_structures_mesh": -0.6, "parting_Si1–H2_Å": 2.92, "bonded": "Si to 2 Si; H to 1 Si (×2)"}}, "at_the_top": {"bonds_to_the_slab_Å": {"Si1–Si(s)": [2.8]}, "own_bonds_Å": {"Si1–H2": 1.56, "Si1–H3": 1.5, "Si1–H4": 1.58, "Si1–Cl5": 2.1}, "bader_charge_e": -0.19, "bader_charges_e": {"Si1": 2.36, "H2": -0.59, "H3": -0.62, "H4": -0.59, "Cl5": -0.74}, "work_function_eV": {"clean": 4.63, "with_it": 4.91}, "largest_move_of_a_slab_atom_Å": 0.41, "wavenumbers_cm-1": "90i 17 32 139 165 318 464 648 711 791 830 882 1399 1563 2126", "structure_Å": "Si1 0.00 0.00 2.19; H2 -0.66 1.32 1.69; H3 -1.03 -1.04 2.51; H4 1.30 -0.68 1.61; Cl5 0.80 0.67 4.00; Si(s) -0.60 -0.52 -0.50"}}, "notes": ["SiH3Cl* is taken as it lands from the gas, with no full bond from its Si to the slab. A form with one may be much lower, and may be the one in which it lands on another face.", "In RPBE the reactant lies above the free molecule at this structure, so that method's rates here mean little."], "run_times": ["a search for a fragment's poses with the learned potential PET-MAD (89 atoms): 133 s on 16 vCPUs (AMD EPYC).", "a search for a step's saddles with the learned potential PET-MAD (89 atoms): 1,253 s on 16 vCPUs (AMD EPYC).", "rev-vdW-DF2 search for a saddle and its ends in our DFT code, with the learned potential PET-MAD choosing the steps, 2 runs (89 atoms): 568 to 735 s each on 16 vCPUs (AMD EPYC).", "rev-vdW-DF2 relaxation of a slab in our DFT code (84 atoms): 26 s on 16 vCPUs (AMD EPYC).", "rev-vdW-DF2 single point on a slab in our DFT code, with a search for lower electronic states, 3 runs (84 to 89 atoms): 16 to 291 s each on 16 vCPUs (AMD EPYC).", "r²SCAN+rVV10 single point on a slab in our DFT code, with a search for lower electronic states, 2 runs (84 to 89 atoms): 82 to 145 s each on 16 vCPUs (AMD EPYC).", "optB88-vdW single point on a slab in our DFT code, with a search for lower electronic states, 2 runs (84 to 89 atoms): 29 to 58 s each on 16 vCPUs (AMD EPYC).", "RPBE single point on a slab in our DFT code, with a search for lower electronic states, 2 runs (84 to 89 atoms): 19 to 40 s each on 16 vCPUs (AMD EPYC).", "searches for saddles and their ends with a learned potential, and not DFT (89 atoms): 16 s on one shared H100.", "rev-vdW-DF2 force constants of an adsorbate by finite differences in our DFT code (89 atoms): 515 s on 16 vCPUs (AMD EPYC)."]}